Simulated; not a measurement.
{"formula": "KLi4NbO5", "space_group": "P-1", "property": "relaxed structure and formation energy", "method": {"name": "r²SCAN", "program": "dft", "known_error": "On oxides and halides in our tests, it missed measured formation enthalpies by 0.07 eV per atom and volumes by 1% on average. Its competing phases and elements may have used any of our builds. Put on one zero, their energies agreed within 0.13 meV per atom in nine of ten, but about one magnetic run in fifty ended in another state."}, "notes": ["A learned potential took the relaxation's first steps, and DFT finished it. No distortion of lower symmetry was looked for, except any that an order of spins or orbitals brings, so the crystal may be unstable against one.", "The hull is built from a list of measured and predicted phases of these elements, in the same method. Most of those were relaxed by a learned potential and then loosely by DFT, which in a few left the potential's cell as it was.", "In our tests the cohesive energies of 22 transition metals missed by 0.4 eV per atom on average, and a compound carries its elements' errors in proportion.", "A label such as Li1 counts that element's sites, in the structure's order.", "The formation energy is relative to bcc K, bcc Li, bcc Nb and O₂ molecules.", "Our list of phases has no other structure of this formula, so none was compared.", "In a wide-gap oxide of Ti, V, Nb, Ta, Mo or W, the gap in r²SCAN is typically 0 to 15% below the measured edge of absorption, by our tests."], "structure": {"cell": {"a": 5.774, "b": 5.886, "c": 8.212, "alpha": 88.22, "beta": 79.08, "gamma": 60.74}, "sites": [["K", "2i", 0.1139, 0.237, 0.0829], ["Li", "2i", 0.0952, 0.6107, 0.4159], ["Li", "2i", 0.1603, -0.0018, 0.3788], ["Li", "2i", 0.3859, 0.6637, 0.1142], ["Li", "2i", 0.4079, 0.3956, 0.602], ["Nb", "2i", 0.3558, 0.9396, 0.6988], ["O", "2i", 0.0221, 0.8158, 0.2257], ["O", "2i", 0.2408, 0.7562, 0.553], ["O", "2i", 0.2799, 0.2351, 0.4659], ["O", "2i", 0.424, 0.7125, 0.869], ["O", "2i", 0.474, 0.1649, 0.7785]], "relaxed_in": "r²SCAN", "before_relaxation": {"source": "a calculated one from the Materials Project", "space_group": "P-1", "cell": {"a": 5.868, "b": 5.99, "c": 8.336, "alpha": 88.4, "beta": 79.04, "gamma": 60.85}, "sites": [["K", "2i", 0.1151, 0.2376, 0.0837], ["Li", "2i", 0.0974, 0.6086, 0.4132], ["Li", "2i", 0.1597, 0.0006, 0.3801], ["Li", "2i", 0.3831, 0.6678, 0.1116], ["Li", "2i", 0.409, 0.3959, 0.6049], ["Nb", "2i", 0.3575, 0.9374, 0.6983], ["O", "2i", 0.019, 0.8172, 0.223], ["O", "2i", 0.24, 0.756, 0.5524], ["O", "2i", 0.28, 0.2354, 0.468], ["O", "2i", 0.4285, 0.7059, 0.8654], ["O", "2i", 0.4782, 0.1595, 0.7804]]}}, "values": {"formation_energy_eV_per_atom": -2.419, "energy_above_hull_meV_per_atom": 0, "cohesive_energy_eV_per_atom": 4.95, "band_gap_eV": 4.49, "gap_is_direct": false, "least_direct_gap_eV": 4.51, "density_g_per_cm3": 3.34, "volume_Å3_per_atom": 10.84, "magnetic_order": "none", "dimensions_of_bonding": 3, "is_polar": false, "nearest_neighbours_Å": {"Nb–O": 1.86, "Li–O": 1.88, "K–Li": 2.76}, "neighbours": {"K": "5 Li (2 at 2.76 to 2.97 and 3 at 3.33 to 3.39 Å), 11 O at 2.81 to 3.51 Å, 1 K at 3.10 Å and 1 Nb at 3.35 Å [2 more O at 4.19 to 4.27 Å]", "Li1": "4 O at 1.93 to 2.00 Å [LiO₄, with angles of 96, 101, 107 and 139°]", "Li2": "5 O at 1.94 to 2.16 Å, 5 Li at 2.44 to 2.64 Å and 1 K at 2.76 Å", "Li3": "4 O at 1.88 to 2.01 Å, 4 Li at 2.40 to 2.82 Å and 1 K at 2.97 Å [LiO₄ tetrahedron, angles 103 to 113°]", "Li4": "4 O (2 at 1.92, 1 at 1.94 and 1 at 1.96 Å), 6 Li at 2.43 to 2.95 Å, 3 Nb (1 at 2.87, 1 at 2.91 and 1 at 3.18 Å) and 1 K at 3.39 Å", "Nb": "6 O (5 at 1.86 to 2.05 and 1 at 2.50 Å) [NbO₆ octahedron, uneven bonds, angles 76 to 102°]", "O1": "3 Li (1 at 1.88, 1 at 1.93 and 1 at 2.16 Å), 1 Nb at 1.92 Å and 3 K (1 at 2.86, 1 at 2.94 and 1 at 3.39 Å)", "O2": "5 Li at 1.92 to 2.01 Å and 1 Nb at 2.03 Å", "O3": "4 Li at 1.94 to 2.03 Å and 2 Nb at 2.05 and 2.50 Å", "O4": "1 Nb at 1.86 Å, 2 Li at 1.95 and 2.01 Å and 3 K (2 at 2.92 and 1 at 3.09 Å)", "O5": "3 Li (1 at 1.89, 1 at 1.92 and 1 at 2.03 Å), 1 Nb at 1.94 Å and 2 K at 2.81 and 2.83 Å"}, "shortest_distances_of_other_pairs_Å": {"Li–Li": 2.35, "Nb–Nb": 3.59}, "lowest_mixture_of_other_formulas": [{"formula": "KLi6NbO6", "space_group": "R-3m", "share_of_atoms": 0.509, "formation_energy_eV_per_atom": -2.33, "structure_is_from": "OQMD"}, {"formula": "Li8Nb2O9", "space_group": "P-1", "share_of_atoms": 0.345, "formation_energy_eV_per_atom": -2.539, "structure_is_from": "the Materials Project"}, {"formula": "K3NbO4", "space_group": "P-1", "share_of_atoms": 0.145, "formation_energy_eV_per_atom": -2.393, "structure_is_by_analogy": true}], "energy_above_that_mixture_meV_per_atom": -7}, "notes_on_the_results": {"notes": ["Through its 4 to 5 O, each Li shares edges with 2 to 5 Li and 0 to 3 Nb, and corners with 2 to 7 Li (Li–O–Li 92 to 163°) and 0 to 4 Nb. Through its 6 O, Nb shares edges with 6 Li and 1 Nb, and corners with 9 Li. That count leaves out K.", "The relaxed crystal is itself among the listed phases, one from the Materials Project, and the Materials Project or the COD lists a sample in its space group.", "No moments survive from a start with parallel spins.", "The band gap is indirect, from a point near k = (0.02, −0.13, 0.34) to a point near k = (0.07, 0.53, −0.16). The least direct gap lies at a point near k = (0.01, −0.05, 0.44). Here k is in the reciprocal axes of the conventional cell."]}, "run_times": {"relaxation_and_ground_state": ["The learned potential PET-MAD, first guess at the structure, which DFT may not use (22 atoms): 13 s on 4 vCPUs (AMD EPYC).", "r²SCAN single point, 2 runs (22 atoms): 7 s (48 k-points, spin-polarised) and 14 s (168 k-points) on 16 vCPUs (AMD EPYC).", "r²SCAN relaxation (22 atoms, 48 k-points, 5 steps): 7 s on 16 vCPUs (AMD EPYC).", "r²SCAN single point with band energies, 3 runs (22 atoms, 48 k-points): from 8 s (bands at 62 k-points) to 15 s (bands at 180 k-points) on 16 vCPUs (AMD EPYC), summing to 31 s.", "Together these used 17 vCPU-minutes."]}}